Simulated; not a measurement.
{"formula": "Sr3AlO4F", "space_group": "I4/mcm", "property": "effective masses", "method": {"name": "r²SCAN without spin–orbit coupling or phonons, as the bare bands' conductivity masses, averaged over each edge's carriers at 300 K", "program": "The DFT code and BoltzTraP2 26.3.1", "known_error": "In our tests against HSE06 with spin–orbit coupling, r²SCAN's mean masses were 8% off for the electrons of 12 semiconductors and 13% off for the holes of nine, which were mostly too light."}, "notes": ["A carrier's mass is the harmonic mean over directions.", "The distance to the next band is the least at one k-point, among the states within 0.1 eV of the edge.", "Coordinates of k are in the reciprocal axes of the conventional cell.", "The remaining notes are on the crystal's structure and ground state.", "The gap in r²SCAN is typically 20 to 30% too narrow, by our tests."], "structure": {"cell": {"a": 6.754, "c": 11.158}, "sites": [["Sr", "4a", 0, 0, 0.25], ["Sr", "8h", 0.1678, 0.6678, 0], ["Al", "4b", 0, 0.5, 0.25], ["O", "16l", 0.1426, 0.6426, 0.3517], ["F", "4c", 0, 0, 0]], "relaxed_in": "r²SCAN", "starting_structure": "a calculated one from the Materials Project"}, "values": {"electron_mass_mₑ": 0.43, "electron_masses_by_direction_mₑ": {"in the ab plane": 0.43, "along c": 0.43}, "electron_density_of_states_mass_mₑ": 0.42, "effective_density_of_conduction_states_at_300_K_per_cm3": 6.9e+18, "conduction_bottom_at": "Γ", "distance_to_the_next_conduction_band_eV": 1.06, "hole_mass_mₑ": 2.1, "hole_masses_by_direction_mₑ": {"in the ab plane": 2.6, "along c": 1.6}, "hole_density_of_states_mass_mₑ": 4.4, "effective_density_of_valence_states_at_300_K_per_cm3": 2.3e+20, "valence_top_at": "zone-boundary point k = (0.5, 0.5, 0)", "distance_to_the_next_valence_band_eV": 0.0}, "ground_state": {"method": "r²SCAN", "program": "dft", "energy_above_hull_meV_per_atom": 0, "magnetic_order": "none"}, "run_times": {"this_property": ["r²SCAN single point with band energies, 2 runs (18 atoms, 32 k-points): 12 s (bands at 17 k-points) and 20 s (bands at 27 k-points) on 4 vCPUs (Intel Xeon).", "r²SCAN single point with band energies, 4 runs (18 atoms, 32 k-points): from 13 s (bands at 158 k-points) to 23 s (bands at 320 k-points) on 16 vCPUs, summing to 75 s.", "BoltzTraP2, band interpolation and Boltzmann transport (18 atoms, 4 bands, 424 irreducible k-points): 12 s on 4 vCPUs (Intel Xeon).", "Together these used 23 vCPU-minutes."]}}